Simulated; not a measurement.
{"formula": "TaSeO5", "space_group": "P1", "property": "band gap under pressure", "method": {"name": "r²SCAN, from cells of slightly less and more volume with the shape and atoms relaxed, at 0 K", "program": "dft", "known_error": "In our tests of r²SCAN on nine mostly stiff crystals without moments, the gap's dE/d ln V was on average 1.0 eV from the measured one and its dE/dP 7 meV per GPa, though a soft crystal's error per GPa can be many times that."}, "notes": ["The slopes leave out spin–orbit coupling, which can change them.", "The remaining notes are on the crystal's structure and ground state.", "In a wide-gap oxide of Ti, V, Nb, Ta, Mo or W, the gap in r²SCAN is typically 0 to 15% below the measured edge of absorption, by our tests."], "values": {"gap_slope_with_pressure_meV_per_GPa": 78.3, "gap_slope_with_log_volume_eV": -2.45, "least_direct_gap_slope_with_log_volume_eV": -2.08, "hydrostatic_bulk_modulus_GPa": 31.3}, "structure": {"cell": {"a": 5.283, "b": 6.853, "c": 7.199, "alpha": 104.32, "beta": 111.78, "gamma": 104.52}, "sites": [["Ta", "1a", 0, 0, 0], ["Ta", "1a", 0.4033, 0.5065, 0.5097], ["Se", "1a", 0.4036, 0.1203, 0.7352], ["Se", "1a", 0.5758, 0.8408, 0.2468], ["O", "1a", 0.1109, 0.5727, 0.5155], ["O", "1a", 0.2239, 0.1607, 0.8874], ["O", "1a", 0.229, 0.2152, 0.2868], ["O", "1a", 0.272, 0.833, 0.0527], ["O", "1a", 0.5104, 0.3721, 0.7348], ["O", "1a", 0.4649, 0.6073, 0.276], ["O", "1a", 0.7304, 0.053, 0.4652], ["O", "1a", 0.7217, 0.1501, 0.9455], ["O", "1a", 0.7427, 0.7656, 0.7288], ["O", "1a", 0.789, 0.8129, 0.1313]], "relaxed_in": "r²SCAN", "starting_structure": "a calculated one from the Alexandria database"}, "ground_state": {"method": "r²SCAN", "program": "dft", "energy_above_hull_meV_per_atom": 88, "band_gap_eV": 3.66, "band_gap_with_spin_orbit_eV": 3.6, "magnetic_order": "none"}, "notes_on_the_results": {"notes": ["With 2% less and more volume (steps of 0.02 in ln V), and the shape and atoms relaxed, the pressure changes by +0.60 and −0.66 GPa, which is a bulk modulus of 31.3 GPa. Each 1% of volume changes a by 0.38%, b by 0.73% and c by 0.25%, and the angles too.", "The r²SCAN gap changes by +47 meV when squeezed and by −51 meV when stretched, so dE/d ln V is −2.45 eV and dE/dP is 78.3 meV per GPa.", "The least direct gap changes by +38 meV when squeezed and by −46 meV when stretched, so its dE/d ln V is −2.08 eV and its dE/dP is 66.3 meV per GPa."]}, "run_times": {"this_property": ["r²SCAN relaxation in a fixed cell, 11 runs (14 atoms, 210 k-points): from 33 s (4 steps) to 76 s (8 steps) on 16 vCPUs (AMD EPYC), summing to 10 min.", "r²SCAN single point with band energies, 3 runs (14 atoms, bands at 79 k-points): from 11 s to 12 s (both of those: 48 k-points) on 16 vCPUs (AMD EPYC), summing to 34 s.", "Together these used 2.9 vCPU-hours."]}}